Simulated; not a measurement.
{"formula": "Si2TeSe3", "space_group": "Cm", "property": "orbital make-up of the electronic states", "method": {"name": "r²SCAN+rVV10, with Löwdin's projections of the states", "program": "our DFT code", "known_error": "In our tests on 61 crystals, our DFT code and VASP agreed within 0.05 eV on a centre and 1 point on a share nine times in ten, but another choice of orbitals often changes a share by 10 to 60% of itself, and typically moves a centre by 0.1 eV, or by 0.3 for an early metal's d and 0.7 for a metal's p."}, "notes": ["Our DFT code projects the states on free atoms' orbitals, made orthogonal by Löwdin's method, and our own script averages over energy, so counts and shares are approximate.", "A shell's centre is the mean energy of the middle 80% of its filled states, over all its element's atoms, and its marks are the means around their 10% and 90% points. Its count includes its share of the bonds, so a formally empty shell has one too.", "Energies are from the valence-band top, and states are counted down to −17 eV. A shell may have gaps between its marks, so its centre is a mean and needn't be a level. Weight in a distant band can pull a mark far out, and the centre too.", "The shares of the highest filled and the lowest empty state are means over any states that are degenerate with them. Those within 0.3 eV can differ, since a flatter band nearby can outweigh that state.", "These states are calculated without spin–orbit coupling, which would split Se 4p and Te 5p.", "The remaining notes are on the crystal's structure and ground state.", "The gap in r²SCAN+rVV10 is typically 20 to 30% too narrow, by our tests."], "caution": "Some of these results are doubtful; see the notes after them.", "values": {"filled_shells": {"Si 3p": {"electrons_per_atom": 2.3, "centre_eV": null, "lower_mark_eV": null, "upper_mark_eV": -2.2}, "Te 5s": {"electrons_per_atom": 1.8, "centre_eV": -10.31, "lower_mark_eV": -11.5, "upper_mark_eV": -5.0}, "Te 5p": {"electrons_per_atom": 4.2, "centre_eV": -1.95, "lower_mark_eV": -5.4, "upper_mark_eV": -0.4}, "Se 4p": {"electrons_per_atom": 4.4, "centre_eV": -2.66, "lower_mark_eV": -6.1, "upper_mark_eV": -0.8}}, "shares_within_0.3_eV_of_the_valence_band_top_percent": {"Se 4p": 51, "Te 5p": 47, "Si 3p": 1, "the rest": 2}, "shares_within_0.3_eV_of_the_conduction_band_bottom_percent": {"Se 4p": 33, "Te 5p": 21, "Si 3p": 6, "the rest": 40}, "shares_of_the_highest_filled_state_percent": {"Se 4p": 54, "Te 5p": 44, "the rest": 1}, "shares_of_the_lowest_empty_state_percent": {"Se 4p": 37, "Te 5p": 21, "Si 3p": 1, "the rest": 42}}, "structure": {"cell": {"a": 11.356, "b": 5.985, "c": 6.254, "beta": 122.02}, "sites": [["Si", "4b", 0, 0.2455, 0], ["Te", "2a", 0.3642, 0, 0.6309], ["Se", "2a", 0.1269, 0, 0.9208], ["Se", "2a", 0.6197, 0, 0.3191], ["Se", "2a", 0.88, 0, 0.0957]], "relaxed_in": "r²SCAN+rVV10", "starting_structure": "a calculated one from the Open Quantum Materials Database"}, "ground_state": {"method": "r²SCAN+rVV10", "program": "our DFT code", "energy_above_hull_meV_per_atom": 30, "magnetic_order": "none"}, "notes_on_the_results": {"notes": ["Part of Si 3p lies far down, among the s bands, which pull its lower mark down to −13.4 eV, and can pull its centre too, which comes out at −5.73 eV, so neither is given as a value.", "The rest of the states lies in shells that aren't named, such as most elements' outer s, or in no orbital, as between the atoms. At the conduction-band bottom it is so large that the named shells are a poor description."]}, "run_times": {"this_property": ["Our DFT code, r²SCAN+rVV10 single point with density of states (6 atoms, 5×5×5 k-mesh, 1,584-point k-mesh for the density of states): 30 s on 16 vCPUs (AMD EPYC)."]}}